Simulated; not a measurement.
{"formula": "ZrNbO4", "space_group": "Cmmm", "property": "Bader charges", "method": {"name": "r²SCAN, with Bader's analysis of the density", "program": "our DFT code", "known_error": "In our tests on over 100 crystals, our DFT code's and VASP's mean charges of an element differed by 0.01 e in the median, and by about 0.3 e at most, in perchlorates, where our DFT code's match a calculation with all the electrons."}, "notes": ["A Bader charge is not an oxidation state: in a salt it's usually smaller, and in an alloy it also counts how the atoms share the space.", "Our own script averages the atoms' charges, and gives any maximum of the density on a bond between two like atoms of a non-metal or metalloid to those atoms.", "The remaining notes are on the crystal's structure and ground state.", "r²SCAN can choose the wrong magnetic order, or give one to a crystal that really has none."], "caution": "The crystal's structure or ground state is in some doubt; see the notes after the results.", "values": {"mean_charges_e": {"Zr": 2.69, "Nb": 2.56, "O": -1.31}, "mean_basin_volumes_Å3": {"Zr": 10.1, "Nb": 10.6, "O": 13.5}}, "structure": {"cell": {"a": 6.793, "b": 6.861, "c": 3.2}, "sites": [["Zr", "2a", 0, 0, 0], ["Nb", "2c", 0.5, 0, 0.5], ["O", "4h", 0.1993, 0, 0.5], ["O", "4i", 0, 0.3077, 0]], "relaxed_in": "r²SCAN", "starting_structure": "a calculated one from the Alexandria database"}, "ground_state": {"method": "r²SCAN", "program": "our DFT code", "energy_above_hull_meV_per_atom": 105, "magnetic_order": "antiferromagnetic"}, "notes_on_the_results": {"notes": ["The remaining notes are on the crystal's structure and ground state.", "Another structure of this formula, one from the Materials Project in space group C2/c, lies 26 meV per atom below the crystal.", "In its magnetic order, a distortion strains the crystal by up to 0.8% and shifts atoms by up to 0.05 Å, which is averaged out in the structure that is given.", "Without a U, the gap in r²SCAN of a compound with moments on an open d shell can be several times too narrow."]}, "run_times": {"this_property": ["Our DFT code, r²SCAN single point with Bader charges (12 atoms, 576 k-points, spin-polarised): 18 s on 16 vCPUs (AMD EPYC)."]}}